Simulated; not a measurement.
{"formula": "BeHfTe", "space_group": "Cmcm", "property": "relaxed structure and formation energy", "method": {"name": "r²SCAN+rVV10", "program": "dft", "known_error": "On layered crystals in our tests, it missed measured formation enthalpies by 0.08 eV per atom and volumes by 1.9% on average. Its competing phases and elements may have used any of our builds. Put on one zero, their energies agreed within 0.13 meV per atom in nine of ten, but about one magnetic run in fifty ended in another state."}, "notes": ["A learned potential took the relaxation's first steps, and DFT finished it. No distortion of lower symmetry was looked for, except any that an order of spins or orbitals brings, so the crystal may be unstable against one.", "The values with spin–orbit coupling rest on a further run, with no atom moved. All the others leave it out.", "The hull is built from a list of measured and predicted phases of these elements, in the same method. Most of those were relaxed by a learned potential and then loosely by DFT, which in a few left the potential's cell as it was.", "In our tests the cohesive energies of 22 transition metals missed by 0.4 eV per atom on average, and a compound carries its elements' errors in proportion.", "The states at the Fermi level are averaged over about 0.1 eV.", "The formation energy is relative to hcp Be, hcp Hf and trigonal Te.", "Our list of phases has no other structure of this formula, so none was compared."], "structure": {"cell": {"a": 3.675, "b": 17.758, "c": 3.677}, "sites": [["Be", "4c", 0, 0.028, 0.25], ["Hf", "4c", 0, 0.4243, 0.25], ["Te", "4c", 0, 0.1622, 0.25]], "relaxed_in": "r²SCAN+rVV10", "before_relaxation": {"source": "a calculated one from the Open Quantum Materials Database", "space_group": "Cmcm", "cell": {"a": 3.694, "b": 18.548, "c": 3.689}, "sites": [["Be", "4c", 0, 0.0272, 0.25], ["Hf", "4c", 0, 0.4277, 0.25], ["Te", "4c", 0, 0.1564, 0.25]]}}, "values": {"formation_energy_eV_per_atom": -0.662, "energy_above_hull_meV_per_atom": 0, "cohesive_energy_eV_per_atom": 5.02, "band_gap_eV": 0.0, "states_at_fermi_level_per_eV_per_atom": 0.21, "unenhanced_sommerfeld_coefficient_mJ_per_K2_per_mol_of_atoms": 0.5, "density_g_per_cm3": 8.72, "volume_Å3_per_atom": 20.0, "magnetic_order": "none", "formation_energy_with_spin_orbit_eV_per_atom": -0.658, "band_gap_with_spin_orbit_eV": 0.0, "states_at_fermi_level_with_spin_orbit_per_eV_per_atom": 0.2, "dimensions_of_bonding": 2, "is_polar": false, "nearest_neighbours_Å": {"Be–Be": 2.09, "Be–Te": 2.38, "Be–Hf": 2.6}, "neighbours": {"Be": "2 Be at 2.09 Å (123° apart), 1 Te at 2.38 Å and 6 Hf (2 at 2.60 and 4 at 2.73 Å)", "Hf": "6 Be (2 at 2.60 and 4 at 2.73 Å), 4 Te at 3.02 Å and 6 Hf (2 at 3.26 and 4 at 3.68 Å)", "Te": "1 Be at 2.38 Å and 4 Hf at 3.02 Å"}, "lowest_mixture_of_other_formulas": [{"formula": "Hf5Te8", "space_group": "C2/m", "share_of_atoms": 0.485, "formation_energy_eV_per_atom": -0.935, "structure_is_by_analogy": true}, {"formula": "HfBe5", "space_group": "P6/mmm", "share_of_atoms": 0.358, "formation_energy_eV_per_atom": -0.25, "structure_is_from": "the Materials Project"}, {"formula": "Hf5Be2Te2", "space_group": "Cmcm", "share_of_atoms": 0.157, "formation_energy_eV_per_atom": -0.513, "structure_is_from": "our own calculations"}], "energy_above_that_mixture_meV_per_atom": -39}, "notes_on_the_results": {"notes": ["Through its 4 Te, Hf shares edges with 4 Hf, and corners with 4 Hf (Hf–Te–Hf 119°). That count leaves out Be.", "The strongest bonds, judged by their lengths, form layers, and the shortest contact between those is Te–Te at 4.06 Å.", "The relaxed crystal is itself among the listed phases, one from OQMD.", "No lower state came from starting with parallel spins.", "Its electrons could fill whole bands, but these overlap the next by at least 1.56 eV."]}, "run_times": {"relaxation_and_ground_state": ["The learned potential PET-MAD, first guess at the structure, which DFT may not use (6 atoms): 16 s on 4 vCPUs (Intel Xeon).", "r²SCAN+rVV10 single point, 4 runs (6 atoms): from 5 s (256 k-points, light settings) to 12 s (256 k-points, spin-polarised, light settings) on 4 vCPUs, summing to 38 s.", "r²SCAN+rVV10 relaxation, 2 runs (6 atoms, 7 steps): 26 s (360 k-points) and 29 s (720 k-points) on 4 vCPUs.", "r²SCAN+rVV10 single point with band energies (6 atoms, 432 k-points, bands at 321 k-points): 14 s on 4 vCPUs (Intel Xeon 6975P-C).", "r²SCAN+rVV10 single point with density of states (6 atoms, 216 k-points, 1,728-point k-mesh for the density of states): 17 s on 4 vCPUs (Intel Xeon 6975P-C).", "r²SCAN+rVV10+SOC single point with density of states (6 atoms, 216 k-points, 1,728-point k-mesh for the density of states): 43 s on 4 vCPUs (Intel Xeon 6975P-C).", "Together these used 12 vCPU-minutes."]}}